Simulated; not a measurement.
{"formula": "Au8Ga", "space_group": "Immm", "property": "orbital make-up of the electronic states", "method": {"name": "r²SCAN, with Löwdin's projections of the states", "program": "our DFT code", "known_error": "In our tests on 61 crystals, our DFT code and VASP agreed within 0.05 eV on a centre and 1 point on a share nine times in ten, but another choice of orbitals often changes a share by 10 to 60% of itself, and typically moves a centre by 0.1 eV, or by 0.3 for an early metal's d and 0.7 for a metal's p."}, "notes": ["Our DFT code projects the states on free atoms' orbitals, made orthogonal by Löwdin's method, and our own script averages over energy, so counts and shares are approximate.", "A shell's centre is the mean energy of the middle 80% of its filled states, over all its element's atoms, and its marks are the means around their 10% and 90% points. Its count includes its share of the bonds, so a formally empty shell has one too.", "Energies are from the Fermi level, and states are counted down to −12 eV, or −17 for Ga 4s and Ga 4p. A shell may have gaps between its marks, so its centre is a mean and needn't be a level. Weight in a distant band can pull a mark far out, and the centre too.", "Densities of states are of both spins, and are converged to about 5%, except beside narrow peaks and in dips. Those at the Fermi level are averaged over about 0.1 eV, so beside a steep edge they take in its tail.", "These states are calculated without spin–orbit coupling, which would split Au 5d."], "caution": "Some of these results are doubtful; see the notes after them.", "structure": {"cell": {"a": 4.083, "b": 8.696, "c": 8.794}, "sites": [["Au", "4g", 0, 0.3302, 0], ["Au", "4i", 0, 0, 0.3311], ["Au", "8l", 0, 0.3367, 0.3369], ["Ga", "2a", 0, 0, 0]], "relaxed_in": "r²SCAN", "starting_structure": "a calculated one from the Alexandria database"}, "values": {"filled_shells": {"Au 5d": {"electrons_per_atom": 9.7, "centre_eV": -4.52, "lower_mark_eV": -6.5, "upper_mark_eV": -2.6}, "Ga 4s": {"electrons_per_atom": 1.5, "centre_eV": -6.55, "lower_mark_eV": -9.6, "upper_mark_eV": -1.1}, "Ga 4p": {"electrons_per_atom": 2.4, "centre_eV": -4.48, "lower_mark_eV": -7.7, "upper_mark_eV": -0.5}}, "states_at_the_fermi_level_per_eV_per_atom": 0.29, "mean_states_per_eV_per_atom_in_ranges_from_the_fermi_level": {"−1.5 to 0 eV": 0.28, "−0.3 to 0 eV": 0.29, "0 to 0.3 eV": 0.3, "0 to 1.5 eV": 0.3}, "shares_at_the_fermi_level_percent": {"Au 5d": 29, "Ga 4p": 18, "Ga 4s": 5, "the rest": 47}, "states_at_the_fermi_level_per_eV_per_atom_of_its_element": {"Au 5d": 0.098, "Ga 4s": 0.15, "Ga 4p": 0.48}}, "ground_state": {"method": "r²SCAN", "program": "our DFT code", "energy_above_hull_meV_per_atom": 35, "magnetic_order": "none"}, "notes_on_the_results": {"notes": ["Within 1.5 eV of the Fermi level the density of states, per eV and atom and averaged over about 0.1 eV, is highest (0.35) at −0.40 eV. Within 1.5 eV of the Fermi level it is lowest (0.18) at −0.80 eV.", "The rest of the states lies in shells that aren't named, such as most elements' outer s, or in no orbital, as between the atoms. At the Fermi level it is so large that the named shells are a poor description. Most metals' empty p shells aren't projected on, so their neighbours' counts and shares take in part of that weight.", "The remaining notes are on the crystal's structure and ground state.", "The crystal's relaxation began in space group C2/m with 9 atoms in the primitive cell, and ended within 0.03 Å of the higher symmetry of space group Immm."]}, "run_times": {"this_property": ["Our DFT code, r²SCAN single point with density of states (9 atoms, 360 k-points, 2,178-point k-mesh for the density of states): 42 s on 16 vCPUs (AMD EPYC)."]}}